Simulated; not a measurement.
{"formula": "La3CoSn7", "space_group": "Amm2", "property": "relaxed structure and formation energy", "method": {"name": "r²SCAN", "program": "dft", "known_error": "On alloys and other crystals with few anions or none in our tests, it missed measured formation enthalpies by 0.05 eV per atom and volumes by 1.5% on average. Its competing phases and elements may have used any of our builds. Put on one zero, their energies agreed within 0.13 meV per atom in nine of ten, but about one magnetic run in fifty ended in another state."}, "notes": ["A learned potential took the relaxation's first steps, and DFT finished it. No distortion of lower symmetry was looked for, except any that an order of spins or orbitals brings, so the crystal may be unstable against one.", "The values with spin–orbit coupling rest on a further run, with no atom moved. All the others leave it out.", "The hull is built from a list of measured and predicted phases of these elements, in the same method. Most of those were relaxed by a learned potential and then loosely by DFT, which in a few left the potential's cell as it was.", "In our tests the cohesive energies of 22 transition metals missed by 0.4 eV per atom on average, and a compound carries its elements' errors in proportion.", "The states at the Fermi level are averaged over about 0.1 eV.", "A label such as La1 counts that element's sites, in the structure's order.", "The formation energy is relative to double hcp La, ferromagnetic fcc Co (lower in r²SCAN than its usual form) and grey Sn.", "Our list of phases has no other structure of this formula, so none was compared.", "r²SCAN puts the magnetic metals Cr, Fe and Co too low in energy beside many of their compounds, so one that has been made can seem unstable, most of all where that element is among its competing phases. In our tests, the formation energies of CoSb, Co₂P, Zr₂Co, HfCo₂, FeGe, FeSi and Cr₃Si lay about 0.1 to 0.2 eV per atom above measured ones, but those of Pt's alloys with Cr or Fe (CrPt₃, FePt, FePt₃ and Fe₃Pt) lay about as far below. r²SCAN puts grey tin, the reference for Sn, about 0.1 eV per atom too far below white tin, the metal (against the real difference in Mehl et al., arXiv:2010.07168). So a metal's formation energy can be about 0.1 eV too high for each Sn atom, as our fit to measured intermetallics also finds, with a wide scatter. That changes its energy above the hull only where elemental Sn is a competing phase."], "structure": {"cell": {"a": 4.612, "b": 4.556, "c": 27.963}, "sites": [["La", "2a", 0, 0, 0], ["La", "2a", 0, 0, 0.3693], ["La", "2b", 0.5, 0, 0.6814], ["Co", "2b", 0.5, 0, 0.5568], ["Sn", "2a", 0, 0, 0.186], ["Sn", "2a", 0, 0, 0.5931], ["Sn", "2a", 0, 0, 0.7763], ["Sn", "2b", 0.5, 0, 0.0929], ["Sn", "2b", 0.5, 0, 0.2776], ["Sn", "2b", 0.5, 0, 0.4673], ["Sn", "2b", 0.5, 0, 0.9002]], "relaxed_in": "r²SCAN", "before_relaxation": {"source": "a calculated one, made by putting other elements into a structure from the Materials Project or the Crystallography Open Database and relaxing it with the learned potential PET-OMat", "space_group": "Amm2", "cell": {"a": 4.624, "b": 4.594, "c": 27.801}, "sites": [["La", "2a", 0, 0, 0], ["La", "2a", 0, 0, 0.3709], ["La", "2b", 0.5, 0, 0.6833], ["Co", "2b", 0.5, 0, 0.5574], ["Sn", "2a", 0, 0, 0.1862], ["Sn", "2a", 0, 0, 0.595], ["Sn", "2a", 0, 0, 0.7778], ["Sn", "2b", 0.5, 0, 0.095], ["Sn", "2b", 0.5, 0, 0.2784], ["Sn", "2b", 0.5, 0, 0.4668], ["Sn", "2b", 0.5, 0, 0.8986]]}}, "values": {"formation_energy_eV_per_atom": -0.599, "energy_above_hull_meV_per_atom": 7, "cohesive_energy_eV_per_atom": 4.18, "band_gap_eV": 0.0, "states_at_fermi_level_per_eV_per_atom": 0.39, "unenhanced_sommerfeld_coefficient_mJ_per_K2_per_mol_of_atoms": 0.92, "density_g_per_cm3": 7.38, "volume_Å3_per_atom": 26.71, "magnetic_order": "none", "formation_energy_with_spin_orbit_eV_per_atom": -0.6, "band_gap_with_spin_orbit_eV": 0.0, "states_at_fermi_level_with_spin_orbit_per_eV_per_atom": 0.4, "dimensions_of_bonding": 3, "is_polar": true, "nearest_neighbours_Å": {"Co–Sn": 2.49, "Sn–Sn": 2.95, "La–Sn": 3.24}, "neighbours": {"La1": "10 Sn at 3.37 to 3.62 Å and 4 Co at 3.61 Å", "La2": "10 Sn at 3.36 to 3.58 Å", "La3": "12 Sn at 3.24 to 3.53 Å and 1 Co at 3.48 Å", "Co": "5 Sn (2 at 2.49, 1 at 2.50 and 2 at 2.52 Å) and 5 La (1 at 3.48 and 4 at 3.61 Å)", "Sn1": "4 La at 3.24 Å and 8 Sn (2 at 3.40, 4 at 3.45 and 2 at 3.48 Å) [cuboctahedron]", "Sn2 and Sn4": "2 Co at 2.49 to 2.52 Å (132 to 133° apart), 6 Sn at 3.24 to 3.48 Å and 4 La at 3.36 to 3.47 Å", "Sn3 and Sn5": "6 Sn at 3.24 to 3.45 Å and 4 La at 3.45 to 3.53 Å", "Sn6": "1 Co at 2.50 Å, 2 Sn at 2.95 Å and 6 La (4 at 3.37 and 2 at 3.58 Å)", "Sn7": "2 Sn at 2.95 Å (101° apart) and 6 La (4 at 3.36 and 2 at 3.62 Å)"}, "lowest_mixture_of_other_formulas": [{"formula": "La3Sn7", "space_group": "Cmmm", "share_of_atoms": 0.909, "formation_energy_eV_per_atom": -0.666, "structure_is_from": "the Materials Project"}, {"formula": "Co", "share_of_atoms": 0.091}], "energy_above_that_mixture_meV_per_atom": 7}, "notes_on_the_results": {"notes": ["No lower state came from starting with parallel or opposed spins."]}, "run_times": {"relaxation_and_ground_state": ["The learned potential PET-OMat, first guess at the structure, which DFT may not use (11 atoms): 9 s on 4 vCPUs (AMD EPYC).", "r²SCAN single point, 7 runs (11 atoms): from 21 s (120 k-points, light settings) to 65 s (120 k-points, spin-polarised, light settings) on 4 vCPUs (AMD EPYC), summing to 4.5 min.", "r²SCAN single point, 5 runs: from 25 s (11 atoms, 432 k-points) to 59 s (22 atoms, 100 k-points, spin-polarised, light settings) on 16 vCPUs (AMD EPYC), summing to 2.9 min.", "r²SCAN relaxation (11 atoms, 160 k-points, 6 steps): 26 s on 16 vCPUs (AMD EPYC).", "r²SCAN single point with band energies (11 atoms, 243 k-points, bands at 166 k-points): 31 s on 16 vCPUs (AMD EPYC).", "r²SCAN single point with density of states (11 atoms, 100 k-points, 800-point k-mesh for the density of states): 21 s on 16 vCPUs (AMD EPYC).", "r²SCAN+SOC single point with density of states (11 atoms, 100 k-points, 800-point k-mesh for the density of states): 70 s on 16 vCPUs (AMD EPYC).", "Together these used 1.7 vCPU-hours."]}}